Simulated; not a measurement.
{"formula": "CaCu5In", "space_group": "R-3m", "property": "electric field gradients and quadrupole couplings", "method": {"name": "r²SCAN", "program": "dft", "known_error": "In our tests on 74 crystals, 83 quadrupole couplings of various elements lay typically 10% from the measured ones, and within 25% four times in five, though small ones can be far off."}, "notes": ["The gradients are for atoms at rest. Vzz is the tensor's principal value of largest size. A coupling is the size of eQVzz/h, for the isotope's tabulated quadrupole moment Q (Stone, IAEA, INDC(NDS)-0833, 2021). A site's number counts its element's sites in the structure's order.", "Spin–orbit coupling is left out, which can move the gradients at and beside In. In our tests it moved some heavy elements' by next to nothing, and Bi's in Bi₂Se₃ by over half."], "caution": "Some of these results are doubtful; see the notes after them.", "structure": {"cell": {"a": 4.995, "c": 30.068}, "sites": [["Ca", "3a", 0, 0, 0], ["Ca", "3b", 0, 0, 0.5], ["Cu", "6c", 0, 0, 0.1662], ["Cu", "6c", 0, 0, 0.3019], ["Cu", "18h", 0.166, 0.834, 0.901], ["In", "6c", 0, 0, 0.3893]], "relaxed_in": "r²SCAN", "starting_structure": "a calculated one, made by putting other elements into a structure from the Materials Project or the Crystallography Open Database and relaxing it with the learned potential PET-OMat"}, "values": {"sites": {"Ca1": {"Vzz_1e21_V_per_m2": 0.38, "asymmetry": 0.0, "isotope": "43Ca", "quadrupole_coupling_size_MHz": 0.379, "highest_NQR_line_MHz": 0.081}, "Ca2": {"Vzz_1e21_V_per_m2": 1.25, "asymmetry": 0.0, "isotope": "43Ca", "quadrupole_coupling_size_MHz": 1.23, "highest_NQR_line_MHz": 0.263}, "Cu1": {"Vzz_1e21_V_per_m2": -5.42, "asymmetry": 0.0, "Vzz_axis": "along c", "isotope": "63Cu", "quadrupole_coupling_size_MHz": 28.8, "highest_NQR_line_MHz": 14.4}, "Cu2": {"Vzz_1e21_V_per_m2": -3.43, "asymmetry": 0.0, "Vzz_axis": "along c (towards a neighbouring In)", "isotope": "63Cu", "quadrupole_coupling_size_MHz": 18.2, "highest_NQR_line_MHz": 9.12}, "Cu3": {"Vzz_1e21_V_per_m2": -4.55, "asymmetry": 0.04, "Vzz_axis": "at 48° to its shortest bond (to Cu)", "isotope": "63Cu", "quadrupole_coupling_size_MHz": 24.2, "highest_NQR_line_MHz": 12.1}, "In": {"Vzz_1e21_V_per_m2": -3.49, "asymmetry": 0.0, "isotope": "115In", "quadrupole_coupling_size_MHz": 65.1, "highest_NQR_line_MHz": 10.8}}}, "ground_state": {"method": "r²SCAN", "program": "dft", "energy_above_hull_meV_per_atom": 15, "magnetic_order": "none"}, "notes_on_the_results": {"notes": ["By Löwdin's projections, Cu1's d orbitals hold 9.79 electrons, and dxy + dx²−y² − (dxz + dyz)/2 − dz² is +0.02, with z along the axis of Vzz; Cu2's d orbitals hold 9.77 electrons, and dxy + dx²−y² − (dxz + dyz)/2 − dz² is +0.03, with z along the axis of Vzz; Cu3's d orbitals hold 9.77 electrons, and dxy + dx²−y² − (dxz + dyz)/2 − dz² is +0.01, with z along the axis of Vzz. These counts move charge from anions to cations, so they compare only between sites with like neighbours, and to about 0.03 electron. A positive imbalance makes Vzz more positive, but uneven p orbitals, which aren't counted, often outweigh it.", "At Ca1, Ca2 and In, a coarser mesh of k-points may change the gradient by up to a quarter, or by 0.04 × 10²¹ V/m² where it is small."]}, "run_times": {"this_property": ["r²SCAN single point with electric field gradients (14 atoms, 1,323 k-points): 22 s on 16 vCPUs (AMD EPYC).", "r²SCAN single point with electric field gradients (14 atoms, 400 k-points): 32 s on 4 vCPUs (AMD EPYC).", "r²SCAN single point (14 atoms, 400 k-points): 48 s on 4 vCPUs (AMD EPYC).", "Together these used 11 vCPU-minutes."]}}